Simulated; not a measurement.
{"material": "amorphous SiO₂/largely crystalline HfO₂ with an oxide layer of 75% Zr and 25% Al", "family": "dipole layers between amorphous silica and largely crystalline hafnia", "design": {"dopant": "Zr", "codopant": "Al", "share": 25}, "added_cations_1e14_per_cm2": {"Al": 1.81, "Zr": 5.44}, "method": "Learned potentials made this structure. NEP89 quenched the two films, and PET-MAD relaxed them, and then, with every mass set to 25 u, melted the middle of the stack at 5000 K, held it at 3200 K for 4.5 ps, cooled it to 1400 K in 9 ps and then to 100 K, and relaxed it. r²SCAN at 500 eV (PAW, Γ point, dipole correction) then relaxed it for up to 12 steps, towards 0.12 eV/Å. Atoms tagged 0 stayed where the potentials put them, and those tagged 2 moved as one body. The undoped stacks' and crystalline oxides' values were calculated beforehand in the DFT code, with the same PAW files. A threshold shift is the vacuum step of a blank, which is the same stack with a layer of HfO₂, less this stack's.", "check_against_measurements": "This method missed its check: for six elements, differences between mean shifts were 0.32 V off, where 0.25 was allowed and predicting no change gives 0.44. That supports a large change's direction, and not its size. The other quantities are unchecked. Measured with Al alone, in other stacks: +40 mV for each 10¹⁴/cm² (Suarez-Segovia et al., IEEE Electron Device Letters), and +0.12 V for 0.56 nm of its oxide (Zheng et al., IEEE Transactions on Electron Devices, 2022). No measured shift was compared for Zr.", "limits": "There is no silicon channel, gate metal or fixed charge, and the layer was put at the interface by hand. The potentials have no explicit long-range electrostatics. PET-MAD's energies favour large dipoles more than r²SCAN's do, so it probably exaggerates differences between layers. The slab's free faces can set its gap. The melt's height is fixed by an assumed volume for each oxide, which the added thickness mostly repeats.", "note": "This is one small glass. Its step scatters from glass to glass by 0.6 to 1.2 V, depending on the layer, so only the mean of many is a prediction. A state's shares are as the DFT code divides it among the atoms, and another division would give other shares.", "zero_of_the_shifts": "The blank only adds HfO₂ to HfO₂, which should shift nothing, yet its vacuum step lies 0.26 ± 0.05 V from that of the stack with no layer, for an unknown cause. So the zero of these shifts is unsure by about that much, and those from the blank were mostly more negative than the measured ones. This layer's mean shift is negative from the blank and positive from the stack with no layer, so the calculation doesn't show which way it moves a threshold.", "threshold_shift_of_all_cells_V": {"mean": -0.049, "standard_error": 0.066, "cells": 128, "mean_from_the_stack_with_no_layer": 0.216}, "r2SCAN": {"vacuum_step_hafnia_less_silica_eV": -1.806, "slab_gap_eV": 3.93, "highest_filled_state_shares": {"O": 0.95, "Si": 0.03, "Hf": 0.01, "Al": 0.01, "Zr": 0.0}, "lowest_empty_state_shares": {"O": 0.41, "Si": 0.0, "Hf": 0.59, "Al": 0.0, "Zr": 0.01}, "threshold_shift_V": 0.217, "largest_force_left_eV_per_angstrom": 0.076, "dopants": {"Al": {"effective_coordination_number": 3.97, "oxygen_bond_angstrom": 1.75, "share_of_its_oxygens_on_Si": 0.5, "share_of_its_oxygens_on_Hf": 0.38}, "Zr": {"effective_coordination_number": 4.76, "oxygen_bond_angstrom": 2.038, "share_of_its_oxygens_on_Si": 0.46, "share_of_its_oxygens_on_Hf": 0.54}}, "Si_O_Si_bridges": 39, "oxygens_on_one_Si": 18, "O_O_bonds": 0}, "structure_from_the_learned_potentials": {"cell_angstrom": [10.5, 10.5, 29.0], "elements": "O Si O O Si O O O O O O O Si Si O O Si Si O O Si O O O O O O Si Si O Si Si O Si Si Si O Si O O O Si Si O O O O O Si Si O O Si Si O O O O O O Si O O O O Si O O O O Si O O O O Hf O O Hf O O O O O O O Hf O O O O O O Hf O O O O Hf O O O Hf Hf O O Hf Hf O O O O O O O O Hf O Hf O Hf Hf O Hf O Hf O Hf O Hf Hf O Hf O O Hf O Hf Hf O O Hf O Hf O O O Al O O Zr O O Zr O Zr Al Zr O O Zr O Zr O O O O", "tags": "11101010001001110000010010011111101100010101111100010010000101001011001012222211221111222121212211221211112221111112122212222121211121212221121111111111111111111111111", "positions_angstrom": [[1.621, 5.376, 9.838], [0.444, 8.951, 16.533], [10.326, 1.823, 11.125], [10.174, 3.996, 5.229], [5.981, 1.268, 11.865], [6.128, 1.006, 5.706], [5.713, 1.454, 10.265], [4.032, 7.667, 8.33], [0.287, 7.834, 7.544], [8.171, 8.088, 7.894], [4.461, 10.081, 17.606], [9.475, 1.37, 5.62], [5.433, 10.312, 6.601], [2.84, 4.295, 9.478], [9.47, 8.481, 9.943], [7.115, 9.187, 11.092], [9.619, 8.668, 8.294], [2.504, 10.096, 6.862], [2.319, 4.42, 5.607], [2.261, 8.677, 6.06], [0.765, 8.012, 6.0], [7.15, 6.926, 10.026], [1.303, 0.606, 6.49], [10.314, 9.224, 5.389], [4.835, 2.836, 15.397], [5.412, 8.695, 6.283], [7.575, 3.194, 5.53], [2.631, 6.246, 10.817], [5.52, 9.053, 11.507], [3.902, 5.223, 10.357], [5.908, 6.296, 15.491], [9.069, 2.632, 10.421], [9.991, 3.813, 9.737], [4.936, 7.294, 7.026], [5.933, 3.0, 14.212], [1.359, 2.458, 11.457], [6.409, 2.52, 7.833], [6.594, 1.3, 8.894], [6.242, 6.45, 7.473], [2.33, 2.858, 10.151], [8.523, 5.543, 8.452], [8.157, 7.98, 10.831], [10.264, 0.127, 6.274], [8.129, 1.636, 9.503], [1.138, 3.796, 12.33], [7.548, 6.545, 15.123], [3.273, 8.433, 14.141], [5.216, 7.674, 12.247], [9.132, 2.937, 5.937], [0.816, 5.0, 5.861], [6.099, 10.469, 8.084], [10.494, 9.414, 18.057], [6.217, 2.586, 6.208], [9.75, 4.507, 8.326], [2.626, 6.299, 12.401], [9.269, 3.171, 7.541], [0.504, 5.069, 7.459], [4.152, 6.164, 6.149], [0.719, 6.55, 5.296], [4.555, 9.331, 10.226], [3.755, 4.588, 6.38], [4.664, 6.127, 14.517], [2.544, 9.824, 8.454], [3.454, 4.271, 7.944], [2.453, 7.799, 10.308], [7.463, 6.754, 8.466], [5.335, 2.412, 12.808], [8.196, 3.651, 11.413], [3.888, 0.28, 6.46], [4.923, 3.544, 5.881], [3.362, 8.711, 9.35], [9.679, 10.195, 7.736], [9.726, 0.307, 20.134], [2.762, 2.583, 21.751], [0.036, 2.574, 21.946], [4.166, 7.824, 22.241], [2.794, 0.826, 23.702], [8.046, 0.826, 23.703], [9.453, 5.672, 15.82], [5.691, 7.905, 16.04], [0.03, 6.071, 21.95], [8.04, 4.325, 23.717], [6.495, 4.464, 13.792], [2.157, 2.425, 15.771], [9.765, 7.872, 16.013], [4.016, 8.046, 20.163], [9.413, 4.321, 22.242], [2.79, 4.323, 23.712], [0.355, 0.82, 23.761], [1.494, 7.591, 19.597], [2.754, 6.069, 21.754], [7.598, 1.222, 12.153], [8.003, 6.069, 21.756], [7.116, 6.232, 19.716], [8.013, 2.585, 21.756], [0.037, 9.569, 21.943], [6.804, 0.173, 19.777], [5.202, 6.133, 19.075], [1.504, 2.574, 23.334], [8.043, 7.822, 23.707], [8.473, 6.101, 18.291], [5.602, 7.829, 23.771], [3.122, 6.244, 19.587], [8.371, 9.554, 19.257], [8.77, 4.01, 16.478], [9.395, 7.89, 20.133], [4.166, 4.325, 22.241], [6.755, 2.577, 23.338], [5.283, 9.574, 21.95], [0.479, 3.056, 18.275], [8.134, 1.982, 18.81], [5.929, 5.168, 16.619], [5.517, 2.333, 18.02], [3.904, 4.18, 20.109], [6.761, 4.171, 19.38], [0.352, 7.822, 23.766], [6.404, 2.129, 19.807], [5.606, 0.825, 23.764], [9.418, 7.82, 22.239], [5.599, 4.325, 23.77], [5.108, 9.603, 19.46], [4.172, 0.827, 22.238], [2.791, 7.822, 23.709], [6.75, 6.074, 23.342], [5.287, 2.578, 21.949], [4.96, 4.359, 18.102], [5.279, 6.077, 21.955], [0.934, 9.702, 19.87], [2.76, 9.572, 21.753], [2.1, 2.856, 19.739], [10.432, 6.231, 19.362], [1.875, 0.851, 19.588], [1.503, 9.57, 23.334], [9.415, 4.592, 20.158], [8.012, 9.572, 21.754], [8.966, 3.621, 18.397], [0.349, 4.321, 23.768], [9.423, 0.821, 22.236], [6.753, 9.574, 23.336], [4.525, 0.93, 20.188], [8.102, 9.783, 14.307], [1.499, 6.069, 23.338], [1.506, 4.897, 19.714], [3.712, 8.801, 15.937], [3.392, 0.207, 15.339], [1.942, 8.348, 16.708], [0.799, 4.767, 15.206], [3.9, 7.081, 13.265], [1.982, 1.335, 12.489], [0.296, 5.714, 17.448], [1.665, 1.01, 14.45], [9.324, 4.919, 13.798], [8.516, 7.095, 12.121], [8.566, 1.121, 13.829], [6.739, 8.213, 19.53], [1.654, 4.194, 16.966], [0.263, 3.874, 13.784], [4.019, 1.595, 16.708], [5.323, 10.389, 12.414], [7.852, 9.627, 17.35], [7.849, 5.217, 12.537], [3.131, 2.96, 18.001], [7.755, 8.591, 15.756], [7.198, 2.103, 14.741], [0.487, 10.152, 15.414], [10.338, 2.15, 14.15], [3.172, 5.472, 17.629]]}, "structure_after_r2SCAN": {"cell_angstrom": [10.5, 10.5, 29.0], "elements": "O Si O O Si O O O O O O O Si Si O O Si Si O O Si O O O O O O Si Si O Si Si O Si Si Si O Si O O O Si Si O O O O O Si Si O O Si Si O O O O O O Si O O O O Si O O O O Si O O O O Hf O O Hf O O O O O O O Hf O O O O O O Hf O O O O Hf O O O Hf Hf O O Hf Hf O O O O O O O O Hf O Hf O Hf Hf O Hf O Hf O Hf O Hf Hf O Hf O O Hf O Hf Hf O O Hf O Hf O O O Al O O Zr O O Zr O Zr Al Zr O O Zr O Zr O O O O", "tags": "11101010001001110000010010011111101100010101111100010010000101001011001012222211221111222121212211221211112221111112122212222121211121212221121111111111111111111111111", "positions_angstrom": [[1.626, 5.496, 9.826], [0.515, 9.452, 16.464], [10.182, 2.003, 11.366], [10.174, 3.996, 5.229], [6.024, 1.436, 11.812], [6.128, 1.006, 5.706], [5.682, 1.551, 10.222], [4.032, 7.667, 8.33], [0.287, 7.834, 7.544], [8.171, 8.088, 7.894], [4.547, 10.605, 17.553], [9.475, 1.37, 5.62], [5.433, 10.312, 6.601], [2.807, 4.373, 9.459], [9.505, 8.564, 9.93], [7.077, 9.346, 10.864], [9.619, 8.668, 8.294], [2.504, 10.096, 6.862], [2.319, 4.42, 5.607], [2.261, 8.677, 6.06], [0.765, 8.012, 6.0], [7.253, 6.934, 10.069], [1.303, 0.606, 6.49], [10.314, 9.224, 5.389], [5.085, 3.145, 15.304], [5.412, 8.695, 6.283], [7.575, 3.194, 5.53], [2.656, 6.306, 10.851], [5.526, 9.231, 11.426], [3.883, 5.242, 10.378], [5.998, 6.784, 15.471], [8.954, 2.71, 10.459], [9.997, 3.781, 9.729], [4.936, 7.294, 7.026], [6.094, 3.325, 14.051], [1.281, 2.689, 11.451], [6.409, 2.52, 7.833], [6.594, 1.3, 8.894], [6.242, 6.45, 7.473], [2.218, 2.957, 10.098], [8.523, 5.543, 8.452], [8.162, 8.156, 10.795], [10.264, 0.127, 6.274], [8.13, 1.667, 9.48], [1.115, 4.097, 12.213], [7.62, 7.029, 15.078], [3.352, 8.77, 14.07], [5.248, 7.851, 12.17], [9.132, 2.937, 5.937], [0.816, 5.0, 5.861], [6.099, 10.469, 8.084], [10.577, 9.956, 17.975], [6.217, 2.586, 6.208], [9.75, 4.507, 8.326], [2.702, 6.436, 12.439], [9.269, 3.171, 7.541], [0.504, 5.069, 7.459], [4.152, 6.164, 6.149], [0.719, 6.55, 5.296], [4.527, 9.474, 10.178], [3.755, 4.588, 6.38], [4.748, 6.514, 14.539], [2.544, 9.824, 8.454], [3.454, 4.271, 7.944], [2.501, 7.858, 10.343], [7.463, 6.754, 8.466], [5.43, 2.621, 12.734], [8.12, 3.863, 11.319], [3.888, 0.28, 6.46], [4.923, 3.544, 5.881], [3.376, 8.741, 9.341], [9.679, 10.195, 7.736], [9.818, 0.889, 20.054], [2.866, 3.187, 21.678], [0.141, 3.178, 21.873], [4.27, 8.428, 22.168], [2.899, 1.43, 23.629], [8.15, 1.43, 23.63], [9.537, 6.177, 15.649], [5.763, 8.404, 15.962], [0.134, 6.675, 21.877], [8.144, 4.929, 23.644], [6.483, 4.838, 13.604], [2.332, 2.949, 15.721], [9.842, 8.371, 15.947], [4.111, 8.638, 20.101], [9.517, 4.925, 22.169], [2.894, 4.927, 23.639], [0.46, 1.424, 23.688], [1.595, 8.17, 19.482], [2.858, 6.673, 21.681], [7.649, 1.418, 11.981], [8.108, 6.673, 21.683], [7.159, 6.808, 19.676], [8.117, 3.189, 21.683], [0.141, 10.173, 21.87], [6.915, 0.757, 19.683], [5.268, 6.733, 18.977], [1.608, 3.178, 23.261], [8.147, 8.426, 23.634], [8.542, 6.717, 18.3], [5.706, 8.433, 23.698], [3.205, 6.838, 19.502], [8.469, 10.125, 19.171], [8.81, 4.603, 16.416], [9.548, 8.516, 20.074], [4.27, 4.929, 22.168], [6.859, 3.181, 23.265], [5.387, 10.178, 21.877], [0.601, 3.616, 18.182], [8.246, 2.59, 18.743], [6.05, 5.665, 16.601], [5.603, 2.887, 17.988], [3.991, 4.784, 20.05], [6.811, 4.754, 19.363], [0.456, 8.426, 23.693], [6.523, 2.71, 19.744], [5.71, 1.429, 23.691], [9.522, 8.424, 22.166], [5.703, 4.929, 23.697], [5.215, 10.184, 19.404], [4.276, 1.431, 22.165], [2.895, 8.426, 23.636], [6.854, 6.678, 23.269], [5.392, 3.182, 21.876], [5.038, 4.91, 18.072], [5.384, 6.681, 21.882], [1.017, 10.272, 19.794], [2.865, 10.177, 21.68], [2.212, 3.437, 19.654], [10.515, 6.816, 19.261], [1.961, 1.425, 19.511], [1.607, 10.174, 23.261], [9.528, 5.166, 20.085], [8.117, 10.176, 21.681], [9.104, 4.203, 18.317], [0.453, 4.925, 23.695], [9.527, 1.426, 22.163], [6.857, 10.178, 23.263], [4.624, 1.52, 20.126], [8.261, 10.26, 14.222], [1.603, 6.673, 23.265], [1.595, 5.478, 19.637], [3.783, 9.276, 15.832], [3.492, 0.672, 15.277], [2.013, 8.845, 16.618], [0.878, 5.263, 15.076], [3.937, 7.354, 13.247], [1.979, 1.618, 12.47], [0.336, 6.213, 17.354], [1.758, 1.499, 14.451], [9.332, 5.292, 13.667], [8.506, 7.445, 12.18], [8.814, 1.512, 13.56], [6.836, 8.796, 19.495], [1.759, 4.742, 16.86], [0.31, 4.32, 13.698], [4.142, 2.089, 16.666], [5.402, 10.546, 12.376], [7.923, 10.144, 17.264], [7.84, 5.515, 12.363], [3.244, 3.536, 17.931], [7.839, 9.102, 15.677], [7.485, 2.573, 14.455], [0.557, 10.645, 15.351], [10.472, 2.628, 14.18], [3.248, 6.032, 17.548]]}, "run_times": ["melt and quench of 2 cells with the learned potential PET-MAD, 64 runs (167 atoms): 2,811 to 7,148 s each on 4 vCPUs (AMD EPYC, Intel Xeon).", "r²SCAN relaxation, 128 runs (167 atoms): 130 to 963 s each on 16 vCPUs (AMD EPYC, Intel Xeon).", "HSE06 single point, 4 runs (167 atoms): 444 to 1,041 s each on 16 vCPUs (AMD EPYC, Intel Xeon)."]}